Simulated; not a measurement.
{"formula": "La4N2Te3", "space_group": "C2/c", "property": "orbital make-up of the electronic states", "method": {"name": "r²SCAN+rVV10, with Löwdin's projections of the states", "program": "our DFT code", "known_error": "In our tests on 61 crystals, our DFT code and VASP agreed within 0.05 eV on a centre and 1 point on a share nine times in ten, but another choice of orbitals often changes a share by 10 to 60% of itself, and typically moves a centre by 0.1 eV, or by 0.3 for an early metal's d and 0.7 for a metal's p."}, "notes": ["Our DFT code projects the states on free atoms' orbitals, made orthogonal by Löwdin's method, and our own script averages over energy, so counts and shares are approximate.", "A shell's centre is the mean energy of the middle 80% of its filled states, over all its element's atoms, and its marks are the means around their 10% and 90% points. Its count includes its share of the bonds, so a formally empty shell has one too.", "What a shell has below the lowest energy that is counted, as in the 2s bands of N, O and F, is left out, so its count can be short.", "Energies are from the valence-band top, and states are counted down to −12 eV, or −17 for Te 5s. A shell may have gaps between its marks, so its centre is a mean and needn't be a level. Weight in a distant band can pull a mark far out, and the centre too.", "The shares of the highest filled and the lowest empty state are means over any states that are degenerate with them. Those within 0.3 eV can differ, since a flatter band nearby can outweigh that state.", "The rest of the states lies in shells that aren't named, such as most elements' outer s, or in no orbital, as between the atoms. Most metals' empty p shells aren't projected on, so their neighbours' counts and shares take in part of that weight.", "The d shell of La is wide enough to take in part of the neighbours' states, so its weight in the filled states can be too high.", "The f shell of La is empty in the free atom, so its count is mixed in from other states, and its weight in the filled states depends much on the projection.", "r²SCAN puts the empty f levels of La too low, so their share of the lowest empty states can be too high.", "These states are calculated without spin–orbit coupling, which would split Te 5p.", "The remaining notes are on the crystal's structure and ground state.", "The gap in r²SCAN+rVV10 is typically 20 to 30% too narrow, by our tests."], "caution": "The crystal's structure or ground state is in some doubt; see the notes after the results.", "structure": {"cell": {"a": 14.051, "b": 10.734, "c": 6.862, "beta": 92.13}, "sites": [["La", "8f", 0.1316, 0.1902, 0.0259], ["La", "8f", 0.1724, 0.4302, 0.5918], ["N", "8f", 0.2087, 0.3748, 0.9225], ["Te", "4e", 0, 0.4059, 0.25], ["Te", "8f", 0.115, 0.1319, 0.5431]], "relaxed_in": "r²SCAN+rVV10", "starting_structure": "a guess, made by putting other elements into another crystal's structure, and relaxing or resizing it with learned potentials"}, "values": {"filled_shells": {"La 5d": {"electrons_per_atom": 1.8, "centre_eV": -2.4, "lower_mark_eV": -9.0, "upper_mark_eV": -0.9}, "La 4f": {"electrons_per_atom": 0.2, "centre_eV": -1.17, "lower_mark_eV": -4.7, "upper_mark_eV": -0.3}, "N 2p": {"electrons_per_atom": 3.9, "centre_eV": -1.46, "lower_mark_eV": -2.4, "upper_mark_eV": -0.6}, "Te 5s": {"electrons_per_atom": 1.7, "centre_eV": -10.03, "lower_mark_eV": -10.5, "upper_mark_eV": -9.8}, "Te 5p": {"electrons_per_atom": 4.6, "centre_eV": -1.68, "lower_mark_eV": -2.9, "upper_mark_eV": -0.4}}, "shares_within_0.3_eV_of_the_valence_band_top_percent": {"Te 5p": 63, "N 2p": 18, "La 5d": 9, "La 4f": 6, "the rest": 3}, "shares_within_0.3_eV_of_the_conduction_band_bottom_percent": {"La 5d": 77, "La 4f": 7, "Te 5p": 4, "N 2p": 3, "the rest": 7}, "shares_of_the_highest_filled_state_percent": {"Te 5p": 61, "N 2p": 21, "La 5d": 8, "La 4f": 8, "the rest": 3}, "shares_of_the_lowest_empty_state_percent": {"La 5d": 82, "La 4f": 5, "Te 5p": 4, "N 2p": 3, "the rest": 6}}, "ground_state": {"method": "r²SCAN+rVV10", "program": "our DFT code", "energy_above_hull_meV_per_atom": 29, "magnetic_order": "none"}, "notes_on_the_results": {"notes": ["The remaining notes are on the crystal's structure and ground state.", "The crystal lies 29 meV per atom above another structure of this formula, one from the Materials Project in space group Pnma."]}, "run_times": {"this_property": ["Our DFT code, r²SCAN+rVV10 single point with density of states (18 atoms, 36 k-points, 392-point k-mesh for the density of states): 90 s on 16 vCPUs (Intel Xeon)."]}}